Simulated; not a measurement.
{"formula": "V(OH)F", "space_group": "P2_12_12_1", "property": "magnetic ordering temperature, exchange couplings and magnons", "method": {"name": "r²SCAN+U (U = 1 eV on V) fit to collinear orders' energies, with a classical Monte Carlo", "program": "The DFT code and UppASD 6.0.2", "known_error": "On oxides and fluorides with a U it was mostly too low, and came within a quarter of the measured ordering temperature for 7 of 9 in our first test but only 1 of 11 in a second, where it gave 0.1 to 2 times the measured one, and it was far too high for a ferromagnetic iodide."}, "notes": ["These values belong to the calculated collinear order, which may well not be the real one, and another order would have others.", "The couplings are from the energies of collinear orders, with the relaxed crystal held. 15 runs were made, in cells of up to 32 atoms. The k-meshes have 32 to 72 points.", "The Curie–Weiss temperature is much rougher than an ordering temperature, and can have the wrong sign where couplings compete.", "A coupling's neighbours are the number of such pairs that an atom of its first site has, on average.", "With the same couplings, quantum spins S would have mean-field and Curie–Weiss temperatures (S + 1)/S times as large as these classical ones.", "With a U the couplings and magnons may still be too strong. Classical spins order too low, which can hide that in the temperature.", "The remaining notes are on the crystal's structure and ground state.", "In our tests on oxides, the gap in r²SCAN with a U missed measured ones by 0.5 eV on average, and was about as often too wide as too narrow.", "r²SCAN+U can choose the wrong magnetic order, or give one to a crystal that really has none."], "caution": "Some of these results are doubtful; see the notes after them.", "values": {"neel_temperature_K": null, "mean_field_temperature_K": 173, "curie_weiss_temperature_K": -136, "model_keeps_the_order": null, "magnon_bandwidth_meV": null, "mean_spins_with_what_they_induce_μB": {"V": 3.0}, "chief_couplings": [{"pair": "V–V", "distance_Å": 3.12, "neighbours": 2, "spins": "opposed", "J_meV": -22.1}, {"pair": "V–V", "distance_Å": 3.81, "neighbours": 2, "spins": "half opposed", "J_meV": 2.1}, {"pair": "V–V", "distance_Å": 3.81, "neighbours": 2, "spins": "half opposed", "J_meV": 1.8}, {"pair": "V–V", "distance_Å": 3.87, "neighbours": 2, "spins": "half opposed", "J_meV": 0.42}, {"pair": "V–V", "distance_Å": 3.87, "neighbours": 2, "spins": "half opposed", "J_meV": 0.25}, {"pair": "V–V", "distance_Å": 4.69, "neighbours": 2, "spins": "opposed", "J_meV": -0.14}]}, "structure": {"cell": {"a": 4.691, "b": 5.214, "c": 6.239}, "sites": [["V", "4a", 0.2455, 0.0049, 0.1252], ["O", "4a", 0.016, 0.3557, 0.1236], ["H", "4a", 0.1788, 0.4706, 0.1219], ["F", "4a", 0.0012, 0.3375, 0.6255]], "relaxed_in": "r²SCAN+U (U = 1 eV on V)", "starting_structure": "a calculated one from the Open Quantum Materials Database"}, "ground_state": {"method": "r²SCAN+U", "program": "dft", "energy_above_hull_meV_per_atom": 32, "magnetic_order": "antiferromagnetic"}, "notes_on_the_results": {"notes": ["They are fitted to E = −Σ J e·e over pairs of unit vectors, so a positive J favours parallel spins. There are 7 couplings, out to 5.2 Å, which take in those of longer bonds. Of the couplings, 1 is too small to tell from none, and taken as none. The fit misses the energies by 0.13 meV per spin, where those energies span 49 meV per spin.", "All of one atom's couplings add up to: V +44.4 meV. In such a sum each counts as positive where it favours this order. In the model, parallel spins lie 40 meV per spin above this order, with the structure held.", "Cooled in UppASD, the model ends in a spiral or canted state, 0.08 meV per spin below this order. That gain is 0.4% of the cooled state's energy. In that state the V–V pairs at 3.81 Å that are opposed in this order have a mean cosine of +0.02, and the V–V pairs at 3.81 Å that are parallel in this order have a mean cosine of +0.06. The gain is under twice what the fit misses its own energies by, so it doesn't show which state is really lower.", "In a classical Monte Carlo (UppASD) the cooled state orders at 20 K, against 173 K in mean field. Since that state isn't the collinear order that was calculated, only the mean-field figure, which is nearly the same for both, is given as a value. In two directions or three the order has next to no stiffness against a slow twist, since its couplings are weak there, or cancel. The Monte Carlo's figure then rests on what little holds the order together, and on the shape of the sample that was simulated, so it isn't given as a value. Whether and where the real crystal orders would also depend on quantum fluctuations and on the anisotropy, which is left out."]}, "run_times": {"this_property": ["r²SCAN+U single point, 7 runs (32 atoms, 32 k-points, spin-polarised): 10 to 22 s each on 16 vCPUs (Intel Xeon), summing to 1.7 min.", "r²SCAN+U single point, 8 runs (spin-polarised): from 24 s (16 atoms, 72 k-points) to 66 s (32 atoms, 32 k-points) on 4 vCPUs (Intel Xeon), summing to 4.5 min.", "UppASD, classical Heisenberg Monte Carlo temperature scan with the model's ground state (8 spins and 48 couplings per cell, supercells of some thousands of spins): 3.2 min on 16 vCPUs (AMD EPYC).", "Together these used 97 vCPU-minutes."]}}